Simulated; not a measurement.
{"fragment": "MoBr3", "formula": "MoBr3", "covered_by": "O*, 9 in the cell, or 8.0 a nm²", "face": "Mo(110)", "about": "Part of a network of reactions for the thermal atomic layer deposition of Mo on itself. The slab was cut from the crystal at rev-vdW-DF2's lattice (a = 3.149 Å), and is 6.7 Å thick, with its lowest 50% of atoms held. In rev-vdW-DF2's tests of this slab with Cl, CO and an adatom, a finer k-mesh than the energies' moved an energy of adsorption by up to 0.03 eV (1.5%), a wider cell (where the site was the same) by 0.02 eV (0.8%), and more held layers by 0.02 eV (0.9%), where the percentages are of those energies' mean size. ", "method": "Plane-wave PAW DFT in our DFT code. rev-vdW-DF2 made the structures and vibrations, from starts that learned potentials proposed, and r²SCAN+rVV10, optB88-vdW and RPBE are single points on those structures. optB88-vdW is close kin to rev-vdW-DF2, so their agreement shows little. RPBE has no dispersion, so it binds large fragments too weakly, to the slab and to each other. A star marks what is adsorbed. Energies are electronic, with no zero-point energy unless they say so. PET-MAD ran with D3 dispersion. The slab is Mo64, with its lowest 32 atoms held, in a cell of 1.12 nm² by 22.5 Å, with a dipole correction. Its k-mesh is 2×2 shifted for structures and 3×3 for energies, which are extrapolated from a Gaussian smearing of 0.2 eV. Each energy had a search for lower electronic states. rev-vdW-DF2's also tested for a magnet, and the other methods have spin only where it found one. In a bond or a structure the slab's atoms are marked (s) and the layer's (l), and z is from the slab's highest atom under the layer alone. Atoms count as bonded within 1.22 times the sum of their covalent radii plus 0.1 Å, and hollows of different stacking aren't told apart. Wavenumbers are with the slab held still, so by the reduced mass the stretch of a bond to one of its atoms is too low, by up to about half where that atom is much the lighter. The layer is held still too, so the stretch of a heavy atom's bond to one of its light atoms can be several times too low. The layer's copies are spectators, and whatever the equation names is added to them. Every structure has that same count, which stay whole on the slab but are arranged anew, and its energy is taken against the layer alone, as its own search arranged it, which needn't be the lowest way. What is added can squeeze the spectators into the rest of a small cell, which can cost more than on a wide face at this coverage. Only a metal atom that is added, bare or in a complex, may bond to spectators, and not if one of its ligands is their like. Any other bond to one counts as another species, and so as another step. Whether such a layer would form, or last at a process's temperature, isn't tested here.", "the_layer_alone_in_rev-vdW-DF2": {"copies_by_their_bonds": {"O to 3 Mo": 9}}, "known_errors": ["Against 9 binding energies of H, O and small molecules on Ru, Rh and Ir, derived from measurements, the mean absolute error was 0.33 eV (29% of the mean size) in rev-vdW-DF2, 0.49 (43%) in r²SCAN+rVV10, 0.33 (29%) in optB88-vdW and 0.29 (25%) in RPBE. In rev-vdW-DF2, all of them were too strong. RPBE's error is mostly that of NH₃ and two alkanes, which it binds too weakly or not at all. In rev-vdW-DF2, 7 differences between them of over 0.2 eV (0.61 on average) were 25% off, and 100% had the right sign. So rev-vdW-DF2 missed our pass mark (0.2 eV and 25%, with differences under 50% off and 85% right in sign). Trends between faces are barely tested. No measured case had a halogen, a precursor or a large ligand, or was on Mo or a compound.", "In all 26 whole reactions that were checked against tabulated enthalpies (of metal halides, carbonyls and RuO₄), all four methods put the way from the gaseous precursor to the film too far uphill, by a mean 1.6 to 1.9 eV a molecule (47% to 57% of the mean size). Their spread doesn't show this error, and how it's shared among the steps is unknown.", "That check is of clean faces. Among spectators only two values were checked, water's binding among O on Ru and CO's barrier to burning among O on Rh (with 0.44 of a layer, against the measured 0.5), and the mean absolute error was 0.18 eV (20% of the mean size) in rev-vdW-DF2, 0.33 (37%) in r²SCAN+rVV10, 0.18 (21%) in optB88-vdW and 0.27 (30%) in RPBE. These are too few for a pass.", "A lower arrangement may exist. A fragment that is no step's reactant has seldom had such a start.", "Of 161 random states and tops on covered faces, a search twice as long from another seed found one lower by over 0.1 eV for 29 (18%), by 1.12 eV at most, and only a higher one for 25. It found one for 1 of the 2 that had none.", "In 14 random cases with no spin in the narrower cells, VASP's r²SCAN+rVV10 gave the saddles' heights over their two ends within 0.008 eV of this program's on average (1.0% of their mean size), and 0.04 eV at worst."], "search": "The learned potential PET-MAD relaxed 56 starts, and then 48 changes to the lowest. Some were set aside, as it broke up (4 starts). Another learned potential relaxed the lowest again. DFT relaxed 5 of the proposed structures.", "reaction": "MoBr3(g) → MoBr3*", "its_energy_eV": {"covered": {"rev-vdW-DF2": -4.65, "r²SCAN+rVV10": -4.64, "optB88-vdW": -4.46, "RPBE": -2.34, "range": "2.31 eV, 57% of their mean size (0.19 eV without RPBE)", "signs": "agree"}}, "in_rev-vdW-DF2": {"bonded": "Mo to 4 Mo; Br to 2 Mo (×2); Br to 3 Mo; Mo to a spectator's O", "bonds_to_the_slab_Å": {"Mo1–Mo(s)": [2.51, 2.62, 2.66, 3.3], "Br2–Mo(s)": [2.75, 3.01], "Br3–Mo(s)": [2.72, 3.03], "Br4–Mo(s)": [2.79, 2.83, 3.06]}, "own_bonds_Å": {"Mo1–Br2": 2.62, "Mo1–Br3": 2.61, "Mo1–Br4": 2.6}, "bader_charge_e": -0.53, "bader_charges_e": {"Mo1": 0.77, "Br2": -0.43, "Br3": -0.42, "Br4": -0.45}, "work_function_eV": {"the_layer_alone": 5.43, "with_it": 5.12}, "wavenumbers_cm-1": "59 67 75 79 90 98 112 136 156 197 227 240", "to_the_nearest_spectators_Å": ["Mo1–O(l) 2.11", "Br2–O(l) 2.94", "Br3–O(l) 3.17"], "structure_Å": "Mo1 0.00 0.00 1.77; Br2 2.10 1.43 2.40; Br3 -1.68 1.89 2.41; Br4 0.81 -2.44 2.19; Mo(s) -0.56 -1.72 -0.17; Mo(s) -1.56 0.91 -0.13; Mo(s) 2.17 -1.63 -0.10; Mo(s) 1.19 1.05 -0.17; Mo(s) 3.87 1.03 -0.01; Mo(s) -2.33 3.44 -0.12; Mo(s) 0.19 -4.23 -0.21; O(l) -1.83 -0.84 1.16; O(l) 3.56 -0.73 1.06; O(l) -0.96 4.61 0.95"}, "notes": ["On the clean face it relaxed to MoBr* + 2 Br*."], "run_times": ["a search for a fragment's layers with the learned potential PET-MAD (89 atoms): 1,288 s on 16 vCPUs (AMD EPYC).", "anneals by molecular dynamics, and relaxations with a learned potential, and not DFT (73 atoms): 126 s on one shared H100.", "relaxations with a learned potential, and not DFT, 2 runs (73 to 77 atoms): 1 s each on one shared H100.", "rev-vdW-DF2 relaxation of a slab in our DFT code, 10 runs (73 to 77 atoms): 36 to 285 s each on 16 vCPUs (AMD EPYC, Intel Xeon).", "rev-vdW-DF2 single point on a slab in our DFT code, with a search for lower electronic states, 3 runs (73 to 77 atoms): 18 to 941 s each on 16 vCPUs (AMD EPYC, Intel Xeon).", "a search for a fragment's poses with the learned potential PET-MAD (68 atoms): 352 s on 16 vCPUs (AMD EPYC).", "a search for a fragment's poses among spectators with the learned potential PET-MAD (77 atoms): 245 s on 16 vCPUs (AMD EPYC).", "r²SCAN+rVV10 single point on a slab in our DFT code, with a search for lower electronic states, 2 runs (73 to 77 atoms): 95 to 179 s each on 16 vCPUs (AMD EPYC).", "optB88-vdW single point on a slab in our DFT code, with a search for lower electronic states, 2 runs (73 to 77 atoms): 36 to 56 s each on 16 vCPUs (AMD EPYC).", "RPBE single point on a slab in our DFT code, with a search for lower electronic states, 2 runs (73 to 77 atoms): 32 to 47 s each on 16 vCPUs (AMD EPYC).", "rev-vdW-DF2 force constants of an adsorbate by finite differences in our DFT code (77 atoms): 594 s on 16 vCPUs (Intel Xeon)."]}